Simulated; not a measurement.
{"property": "XPS core-level shifts at a defect", "host": "zinc-blende BAs", "formula": "BAs", "space_group": "F-43m", "defect": "C on a site of As next to Si on a site of B", "symbol": "C_As–Si_B(0)", "charge": 0, "series": ["Core-level shifts of C in zinc-blende BAs", "Core-level shifts of Si in zinc-blende BAs", "Core-level shifts of the host's atoms around a guest on a site of As next to Si on a site of B in zinc-blende BAs"], "method": "Every value is calculated by DFT, and not measured, in the plane-wave PAW program VASP 6.6.1. The cell has 216 sites, on a lattice from r²SCAN in our DFT code, with one mean-value k-point, a cutoff of 410 eV and the PAW files As_GW, B_GW, C and Si_GW. The start is the lowest state of this charge in an earlier search of many sites, shapes and spins, in r²SCAN and HSE06. Its relaxation is in the meta-GGA r²SCAN, as a closed shell. That state's bonds, charges and core levels are used to choose at most three atoms, within 5.5 Å of the defect. On that structure, r²SCAN, the screened hybrid HSE06 and the GGA PBEsol give each one's binding energy as the difference of two total energies (ΔSCF), without and with a whole core hole. Its electron leaves the cell, the valence electrons relax, and the atoms and the other core electrons are held. The hole has no spin, and there is no spin–orbit coupling. Such an energy holds a constant of the PAW file, so only its shift is given, from a reference in the same supercell. Our own code aligns each cell with the perfect one by its far atoms' core levels, and takes out the potential of a charged defect's images, as Kumagai and Oba's point charges (Phys. Rev. B 89, 195205) in the crystal's calculated static permittivity. The warm-ups start from neutral atoms' density, which in a charged cell draws a harmless warning from VASP's mixer (BRMIX).", "definitions": "A positive shift is to a higher binding energy. It's that between two peaks of one sample, with one Fermi level, in the limit of few defects. A defect that moves the Fermi level also moves all the peaks together, which isn't counted. A charged defect's own potential is counted, with no screening by free carriers or by a nearby defect of the other sign. The initial-state part is from the Kohn–Sham core level in the ground state, and the screening part is the rest, which is negative where the electrons screen the hole better than at the reference. The final state is the one that an SCF with a closed shell reached, and there are no satellites, widths or intensities. Few atoms lie beside a dilute defect, so a shift doesn't show that its peak could be seen. A small v is a vacancy.", "lab_check": "This method missed its lab check, whose mark was a mean miss of 25%. On 36 shifts of a host's atom with one or two known bonds changed, r²SCAN's mean miss was 0.63 eV, or 56% of the measured shifts' mean size (59% in HSE06 and 52% in PBEsol). Of the 34 that were measured at 0.3 eV or more, it gave 33 the right sign and 1 almost no shift, but it gave the smaller shift of Si–H in silicon the wrong sign. All are lines of O, C, Si, Ge or As, so no metal's line was checked, and none was measured at a lone defect in a bulk crystal. They are of the same bond at a surface, at an interface or in a film, where its strain, screening and charge differ. Our shift was too large in 13 of the 14 where our defect was charged (mostly O–H), and too small in 15 of the 22 where it was neutral. On 6 shifts between two forms of a guest, mostly in heavily doped or implanted samples, r²SCAN's mean miss was 2.55 eV (89%), with every sign right. Most of that miss is from two shifts in SiO₂ between forms of opposite charge, which it made about 2.5 times too large.", "known_error": "In our tests in r²SCAN, a cell about twice as large moved 35 shifts at 16 charged defects by a mean 0.02 eV (1.5% of their mean size) and at most 0.08, and 12 shifts at 6 neutral ones by a mean 0.04 eV (6%) and at most 0.15, at a deep defect in silicon. A cutoff of 600 eV with harder PAW files for the light elements moved 20 shifts by a mean 0.01 eV (0.7%). Like atoms' core levels in the perfect cells differ by up to 0.04 eV, and mostly by under 0.01, so a shift of under 0.1 eV means little. Searching 61 defects again, with three times the random moves, found a lower state at 7 of their 183 stable charges (4%).", "notes": ["With one k-point, atoms that should be alike beside a deep defect in silicon can differ in their places and shifts, and the most shifted of them is the one given. This host has shown the same error.", "In our tests on a few gas molecules, the frozen core of this PAW file for Si made Si 2p shifts about 10% larger than all-electron ΔSCF's in PySCF with bonds to F or Cl, and about 20% with bonds to O.", "This PAW file for As freezes the shallow 3d shell that holds the hole, which can put its shifts off, above all beside O or F. "], "lines": [{"line": "C 1s", "atom": "C1", "which": "the defect's own C", "neighbours_in_r²SCAN": "3 B at 1.72 Å and 1 Si at 1.89 Å", "against": "the line of C_As(-1) in the same crystal", "shift_eV": {"r²SCAN": 0.63, "HSE06": 0.66, "PBEsol": 0.63}, "agreement_between_methods": "The three methods agree on the sign. They span 0.03 eV, or 5% of their mean size.", "parts_in_r²SCAN_eV": {"initial_state": 0.68, "screening": -0.05}, "alignment_and_images_included_in_r²SCAN_eV": 0.34, "reference_sites_in_r²SCAN": [{"neighbours": "4 B at 1.72 to 1.73 Å"}]}, {"line": "Si 2p", "atom": "Si2", "which": "the defect's own Si", "neighbours_in_r²SCAN": "1 C at 1.89 Å and 3 As at 2.33 Å", "against": "the line of Si_B(+1) in the same crystal", "shift_eV": {"r²SCAN": -0.25, "HSE06": -0.25, "PBEsol": -0.25}, "agreement_between_methods": "The three methods agree on the sign. They span 0.00 eV, or 0% of their mean size.", "parts_in_r²SCAN_eV": {"initial_state": -0.31, "screening": 0.06}, "alignment_and_images_included_in_r²SCAN_eV": -0.34, "reference_sites_in_r²SCAN": [{"neighbours": "4 As at 2.27 to 2.28 Å"}]}, {"line": "As 3d", "atom": "As8", "which": "the As whose bonds the defect changes most, or one of several such, which is on or near a site of its own, 2.3 Å from the nearest part of the defect", "neighbours_in_r²SCAN": "3 B at 2.05 to 2.08 Å and 1 Si at 2.33 Å", "against": "the line of As in the perfect crystal", "shift_eV": {"r²SCAN": 0.13, "HSE06": 0.14, "PBEsol": 0.13}, "agreement_between_methods": "The three methods agree on the sign. They span 0.01 eV, or 8% of their mean size.", "parts_in_r²SCAN_eV": {"initial_state": 0.16, "screening": -0.03}, "alignment_and_images_included_in_r²SCAN_eV": 0.0, "reference_sites_in_r²SCAN": [{"neighbours": "4 B at 2.07 Å"}]}], "structure_in_r²SCAN": {"shape": "One C lies on a 4-fold site of As, with 3 B at 1.72 Å and 1 Si at 1.89 Å. One Si lies 0.37 Å from a 4-fold site of B, with 1 C at 1.89 Å, 3 As at 2.33 Å and 3 B at 2.87 Å. Those two atoms are 1.89 Å apart.", "largest_force_eV_per_Å": 0.01, "triplet_above_the_closed_shell_at_this_structure_and_k_point_eV": 1.83, "nearest_and_most_shifted_atoms": {"columns": "atom, x, y and z (Å from the defect's middle), and initial-state shift (eV; As 3d, B 1s, C 1s and Si 2p) from its own site in the perfect crystal, or for one of the defect's own atoms from its reference", "rows": ["C1 -0.547 -0.547 0.547 +0.68", "Si2 0.547 0.547 -0.547 -0.31", "B3 0.547 -1.484 1.484 +0.31", "B4 -1.484 0.547 1.484 +0.31", "B5 -1.484 -1.484 -0.547 +0.31", "As6 -0.530 2.010 -2.010 +0.16", "As7 2.010 -0.530 -2.010 +0.16", "As8 2.010 2.010 0.530 +0.16", "As9 -0.454 -2.800 2.800 -0.15", "As10 -2.800 -0.453 2.800 -0.15", "As11 -2.800 -2.800 0.453 -0.15", "As12 -2.784 1.896 0.433 -0.07", "As13 1.896 -2.784 0.433 -0.07", "As14 -0.433 -2.784 -1.896 -0.07", "As15 -2.784 -0.433 -1.896 -0.07", "As16 1.896 -0.432 2.784 -0.07", "B17 3.157 3.157 -0.767 +0.19", "B18 3.157 0.767 -3.157 +0.19", "B19 0.767 3.157 -3.157 +0.19"]}, "references": {"C_As(-1)": "One C lies on a 4-fold site of As, with 4 B at 1.72 to 1.73 Å.", "Si_B(+1)": "One Si lies on a 4-fold site of B, with 4 As at 2.27 to 2.28 Å."}, "primitive_cell_Å": ["2.3922 -2.3922 0.0000", "-2.3922 0.0000 -2.3922", "2.3922 2.3922 0.0000"], "supercell_matrix": [[-3, 0, 3], [-3, 0, -3], [-3, -6, -3]], "nearest_image_Å": 14.4}, "run_times": ["r²SCAN relaxation in VASP, with core levels and a triplet's single point, 3 runs (216 atoms): 585 to 720 s each on 16 vCPUs (AMD EPYC, Intel Xeon).", "r²SCAN relaxation of the perfect cell in VASP, with core levels (216 atoms): 276 s on 16 vCPUs (AMD EPYC).", "r²SCAN single point in VASP, and its Bader charges in critic2 (216 atoms): 267 s on 16 vCPUs (AMD EPYC).", "r²SCAN single points without a core hole and with each, in VASP, from a semilocal warm-up, 4 runs (216 atoms): 412 to 1,016 s each on 16 vCPUs (AMD EPYC, Intel Xeon).", "HSE06 single point without a core hole, in VASP, from a semilocal warm-up, 4 runs (216 atoms): 649 to 1,145 s each on 16 vCPUs (AMD EPYC, Intel Xeon).", "HSE06 single point with a core hole, in VASP, from a semilocal warm-up, 6 runs (216 atoms): 752 to 1,523 s each on 16 vCPUs (AMD EPYC, Intel Xeon).", "PBEsol single points without a core hole and with each, in VASP, from a semilocal warm-up, 4 runs (216 atoms): 253 to 776 s each on 16 vCPUs (AMD EPYC).", "PBEsol single point without a core hole, in VASP, from a semilocal warm-up (216 atoms): 110 s on 16 vCPUs (AMD EPYC)."]}